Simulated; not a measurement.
{"formula": "DyNbO4", "space_group": "I4_1/a", "property": "point defect", "of": {"defect": "Zr on Dy's site"}, "method": {"name": "r²SCAN supercell at one k-point, searched from several starting structures in PBEsol, corrected for its size, and set against HSE06's band edges", "program": "VASP 6.6.1, with our DFT code for the band edges and the permittivity, and pydefect 0.10.1 for the correction"}, "notes": ["Charges from +1 to −1 were calculated, in a supercell of 60 atoms whose images lie 9.9 Å apart. There, at one mean-value k-point, away from Γ, VASP relaxed ten defect structures with PBEsol, and then, with r²SCAN, the best at each charge that the defect held. A relaxation stops, often at its first step in the second functional, once it is predicted to gain under 4 meV more in the first or 8 meV in the second, and that gain is counted. One that runs out of steps may have up to 50 meV left. The size correction (after Kumagai and Oba) uses a static permittivity of 14 to 21 by axis.", "Aligned by the mean electrostatic potential, HSE06's valence-band top lies 0.70 eV below r²SCAN's, and its conduction-band bottom 0.45 eV above r²SCAN's, whose gap is 4.31 eV with the supercell's settings. The 4f electrons of Dy are held in the core, so any band edge, level or trapping that they would bring is left out. Unless it is said below, a deep level stays put while those edges move, so its depth changes by that edge's shift.", "Only the nearest neighbours are listed, so longer bonds may be left out. In such a compound of Nb, HSE06's gap may be too wide as well as too narrow, and the levels' depths err with it. The edges' error also passes into the formation energies of charged states, and of those with a shallow or localised carrier.", "The remaining notes are on the crystal's structure and ground state.", "Dy is calculated as trivalent, with its 4f electrons held in the core, so their moment and levels are left out. Its PAW file is pslibrary's, regenerated with an added f projector that was set by agreement with VASP.", "The gap in r²SCAN is usually too narrow, but the 4f levels that are left out, above all Pr's and Tb's, can really lie inside a wide gap, and make the real one narrower still."], "caution": "Some of these results are doubtful; see the notes after them.", "structure": {"origin_choice": 2, "cell": {"a": 5.191, "c": 10.965}, "sites": [["Dy", "4a", 0, 0.25, 0.125], ["Nb", "4b", 0, 0.25, 0.625], ["O", "16f", 0.1778, 0.0003, 0.2852]], "relaxed_in": "r²SCAN", "starting_structure": "a calculated one from the Materials Project"}, "values": {"host_band_gap_eV": 5.46, "stable_charges": [1, 0], "further_charges_may_be_stable": true, "transition_levels": [{"charges": "+1/0", "above_valence_band_eV": 4.37, "below_conduction_band_eV": 1.08, "kind": "electron localised at the defect"}], "formation_energy_with_fermi_level_at_valence_band_top_eV": {"+1": -3.82, "0": 0.56}, "formation_energy_with_fermi_level_in_mid_gap_eV": -1.09, "growth_for_these_energies": {"favours_the_defect": "most", "chemical_potentials_from_elements_at_0_K_eV": {"Zr": -4.18, "Dy": -5.48}, "in_equilibrium_with": ["solid NbO₂ from the Materials Project", "solid ZrO₂ from the Materials Project"]}, "unpaired_electrons_outside_4f_shells": {"+1": 0, "0": 1}, "capture_of_a_carrier": {"charge_before": 0, "captures": "hole", "zero_phonon_line_eV": 4.37, "relaxation_energy_eV": 0.9, "mean_phonon_energy_meV": 76, "huang_rhys_factor": 11.9, "classical_barrier_to_nonradiative_capture_eV": 3.34, "emission_peak_if_radiative_eV": 3.47, "emission_width_at_300_K_eV": 0.65}}, "ground_state": {"method": "r²SCAN", "program": "our DFT code", "energy_above_hull_meV_per_atom": 0, "magnetic_order_without_4f_moments": "none"}, "notes_on_the_results": {"notes": ["At the level (+1/0) the electron is localised on a single Nb (one with 7 O neighbours). Its energy is taken from the orbital that it fills, in the distorted cell with that orbital empty, since r²SCAN would spread it out, and moves with the conduction-band bottom from r²SCAN to HSE06. It isn't known whether the defect can turn negative, since no starting structure put a second electron into the first one's distortion.", "At a charge of +1, it has 8 O at 2.15 to 2.33 Å, where Dy had 8 O at 2.33 to 2.37 Å. At a charge of 0 the defect has the localised electron. 76% of its orbital is on one Nb. The Nb's 7 bonds to O, of 1.89 to 2.77 Å, change by between −0.06 and +0.10 Å.", "At a charge of 0 the defect can capture a hole from the valence-band top, which frees 4.37 eV. The atoms then move, by 2.0 amu^½ Å in mass-weighted distance, and give 0.90 eV to phonons, so the emission peaks at 3.47 eV. Of that relaxation, 0.30 eV is the correction for the cell's size, mostly for the ions' polarisation beyond it. The motion and its forces are only those within the cell. By the forces that set off that motion, the phonons' mean energy is 76 meV, and so the Huang–Rhys factor is 12. That makes the band 0.62 eV wide at half its height in the cold, and 0.65 eV at 300 K. The two states' parabolas cross 3.3 eV up, which is the classical barrier to capture without light. Any error in HSE06's gap passes into these energies. Stiff modes rule the phonons' mean energy, so the Huang–Rhys factor is a lower bound. This isn't the light of a transition within Zr's own d or f shells, which wasn't calculated. The hole is taken from its band's edge, though by this method it first traps itself in this crystal, by 0.39 eV, which would lower the zero-phonon line by as much. In our tests in GaN, this method's emission peaks were 0.15 to 0.9 eV too low.", "Where Zr has a partly filled d or f shell, its levels are less sure, since r²SCAN misplaces such a shell. At a charge of −1 the extra electrons spread widely from each of the search's usual starting structures that settled in PBEsol, whose conduction band lies too low. So four distorted starting structures were relaxed again at a k-point where that band lies 0.05 eV higher. None gave a settled structure with those electrons localised in the gap. A DX centre isn't ruled out.", "These further numbers aren't settled. A state at a charge of −1 isn't counted, since some of the charge is in a band. If it is counted, then by r²SCAN's own states, at +1, 0 and −1, without the trapped one, (0/−1) lies 0.07 eV below the conduction-band bottom. A carrier in a wide orbital is counted from its band edge there, and moves with it from r²SCAN to HSE06. The energy of so spread an electron depends on the cell. At its one k-point, the perfect crystal's lowest empty level lies 0.00 eV above the conduction-band bottom.", "By this method an electron also traps itself in the perfect crystal, by 0.70 eV, so no more than the rest of its depth binds it to the defect.", "O₂ is taken as no richer than at 1000 K and 1 bar, and all else is at 0 K. With the Fermi level less than 3.82 eV above the valence-band top its energy is below zero, so it would form until it had pushed the Fermi level back.", "Another form of this crystal is 3 meV per atom lower, so this one may be unstable to a distortion that this supercell can't hold."], "on_the_method": {"known_error": "Twenty donors' levels were 0.15 eV from measured ones on average, but the seven deeper than 0.1 eV were 0.4 off and the worst 1.4; formation energies were 0.5 eV off for Schottky and Frenkel pairs, nearly all in halides, and a like calculation of neutral oxygen vacancies was 0.8 eV off."}}, "run_times": {"this_property": ["Our DFT code, r²SCAN single point (12 atoms, 75 k-points): 5 s on 4 vCPUs (Intel Xeon).", "Our DFT code, HSE06 single point with band energies (12 atoms, 32 k-points, bands at 3 k-points): 28 s on 16 vCPUs (AMD EPYC).", "Our DFT code, r²SCAN single point with band energies (12 atoms, 128 k-points, bands at 4 k-points): 5 s on 4 vCPUs (Intel Xeon).", "Our DFT code, r²SCAN DFPT Γ-point phonons, permittivity and Born charges with their ground state (12 atoms, 75 k-points): 5.8 min on 4 vCPUs (Intel Xeon 6975P-C).", "pydefect, finite-size charge corrections, 18 runs: 2 s each on 4 vCPUs (AMD EPYC), summing to 36 s.", "Its runs, timed or not, include those on the perfect crystal, and any on an element, but not those behind its hull of competing phases."]}}